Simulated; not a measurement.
{"formula": "SbB3O6", "space_group": "C2", "property": "band gap's change with temperature", "method": {"name": "the non-adiabatic theory of Allen, Heine and Cardona, with r²SCAN's electrons and harmonic phonons from displaced atoms in a supercell", "program": "VASP 6.6.1, with our DFT code for the Born charges and the electronic permittivity; UPET 0.3.1 for the learned potentials; phonopy 4.13.0 to test the phonons; and our own scripts for the force constants, the longest polar waves and Fröhlich's estimate", "known_error": "In our tests on tetrahedral group IV, III–V and II–VI semiconductors, 12 slopes near 300 K were typically 12% off measurement, mostly too gentle, and 15 zero-point shifts 40% off (most against the values in Miglio et al., arXiv:2011.12765), mostly too large in size, but other crystals may err far more: in LiH the method missed nearly all of the gap's measured fall from 0 to 300 K."}, "notes": ["Each shift, and each change of the cell, is from the static crystal, whose atoms are at rest. A band edge's shift is positive upward in energy. The edges' wave vectors are the ground state's, and a real or warm crystal may order its valleys otherwise. Excitons, spin–orbit coupling and the phonons' anharmonicity are left out.", "The phonons were calculated in one supercell, of 160 atoms and with one wave vector for its electrons, and interpolated to a mesh of 20×20×12, with a correction for longer polar waves.", "A broadening of the levels by 20 meV leaves the polar phonons' part of the slope unsure by about 20%, and usually too steep.", "The interpolation has the atoms' dipoles but not their quadrupoles, which overstates the piezoelectric coupling to sound, and can steepen the gap's fall by a few hundredths of a meV/K.", "With Sb, spin–orbit coupling can change an edge and its shift.", "Fröhlich's binding, αħω, is what the field of the polar phonons alone would give a carrier at its band edge, and is only for comparison. Its mass is the square of the mean of √m over directions and over the edge's bands, a polar phonon's energy from the edge.", "A band edge's k is in the reciprocal vectors of the cell that is given.", "The remaining notes are on the crystal's structure and ground state.", "The gap in r²SCAN is typically 20 to 30% too narrow, by our tests."], "caution": "Some of these results are doubtful; see the notes after them.", "values": {"slope_at_300_K_meV_per_K": null, "zero_point_shift_meV": null, "shift_at_300_K_meV": null, "change_from_0_to_300_K_meV": null, "band_gap_at_300_K_in_r²SCAN_eV": null, "by_vibrations_at_a_fixed_lattice": {"slope_at_300_K_meV_per_K": -1.2, "zero_point_shift_meV": -600, "shift_at_300_K_meV": -844}, "valence_edge_at_a_fixed_lattice": {"at": "the zone-boundary point k = (1, 0, −0.5)", "slope_at_300_K_meV_per_K": 0.63, "zero_point_shift_meV": 329, "shift_at_300_K_meV": 461}, "conduction_edge_at_a_fixed_lattice": {"at": "the zone-boundary point k = (0, 0, 0.5)", "slope_at_300_K_meV_per_K": -0.57, "zero_point_shift_meV": -270, "shift_at_300_K_meV": -383}, "frohlich_coupling": {"hole": 5.2, "electron": 2.7}, "frohlich_binding_meV": {"hole": 357, "electron": 190}, "frohlich_mass_m_e": {"hole": 3.1, "electron": 0.92}, "mean_electronic_permittivity": 3.2, "mean_static_permittivity": 9.5, "mean_polar_phonon_meV": 70, "mean_phonon_meV": 76, "rms_displacement_along_one_axis_pm": {"B": {"0 K": 5.3, "300 K": 8.7}, "O": {"0 K": 5.9, "300 K": 10.5}, "Sb": {"0 K": 3.6, "300 K": 8.6}}}, "structure": {"cell": {"a": 7.122, "b": 5.016, "c": 6.421, "beta": 105.62}, "sites": [["Sb", "2a", 0, 0, 0], ["B", "2b", 0, 0.7339, 0.5], ["B", "4c", 0.2454, 0.5781, 0.302], ["O", "4c", 0.0932, 0.9133, 0.6876], ["O", "4c", 0.1481, 0.5671, 0.4536], ["O", "4c", 0.1984, 0.7259, 0.1166]], "relaxed_in": "r²SCAN", "starting_structure": "a calculated one, made by putting other elements into a structure from the Materials Project or the Crystallography Open Database and relaxing it with the learned potential PET-OMat"}, "ground_state": {"method": "r²SCAN", "program": "our DFT code", "energy_above_hull_meV_per_atom": 0, "band_gap_eV": 4.46, "band_gap_with_spin_orbit_eV": 4.43, "magnetic_order": "none"}, "notes_on_the_results": {"notes": ["The crystal distorts, or has imaginary modes at rest or under a slight strain, in the learned potential PET-OMAD, which relaxes the structure in place of DFT.", "The thermal expansion is left out, since in the learned potential PET-MAD, which relaxes the structure in place of DFT, some modes change so steeply with strain that the approximation fails by 300 K, as it does near a soft mode or in a very anharmonic crystal.", "Taken at face value it gives a mean linear coefficient of 3.7 × 10⁻⁶/K.", "Without the expansion there are no totals, and the values at a fixed lattice aren't those of a real crystal.", "Halving that mesh moves the shifts at 0 and 300 K by 11 and 24 meV, and the slope by 0.13 meV/K.", "In a first supercell, of 80 atoms, a phonon branch came out imaginary or nearly so between the calculated wave vectors, so the run was repeated in one of 160 atoms, whose result this is.", "In the first supercell the gap's shifts at a fixed lattice, at 0 and 300 K, were −597 and −892 meV, with a slope of −1.378 meV/K, and may be far off.", "In VASP's runs for the vibrations, the gap between the wave vectors of the ground state's edges is 4.43 eV before any shift."]}, "run_times": {"this_property": ["Our DFT code, r²SCAN single point (10 atoms, 96 k-points): 7 s on 4 vCPUs (Intel Xeon 6975P-C).", "Our DFT code, r²SCAN DFPT permittivity and Born charges with their ground state (10 atoms, 96 k-points, further k-points of its own for the field's response): 9 s on 16 vCPUs (AMD EPYC).", "The learned potential PET-OMAD, relaxation, and quasi-harmonic phonons in supercells (10-atom unit cell): 1.8 min on 4 vCPUs (Intel Xeon).", "The learned potential PET-MAD, relaxation, and quasi-harmonic phonons in supercells (10-atom unit cell): 3.7 min on 4 vCPUs (AMD EPYC)."]}}